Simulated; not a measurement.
{"formula": "NiBi2", "space_group": "C2/m", "property": "Bader charges", "method": {"name": "r²SCAN, with Bader's analysis of the density", "program": "our DFT code", "known_error": "In our tests on over 100 crystals, our DFT code's and VASP's mean charges of an element differed by 0.01 e in the median, and by about 0.3 e at most, in perchlorates, where our DFT code's match a calculation with all the electrons."}, "notes": ["Sites are numbered by element in the order of the structure's list, and are given only where an element's atoms differ by 0.05 e or more.", "A Bader charge is not an oxidation state: in a salt it's usually smaller, and in an alloy it also counts how the atoms share the space.", "Our own script averages the atoms' charges, and gives any maximum of the density on a bond between two like atoms of a non-metal or metalloid to those atoms.", "Electrons between the atoms, as in an electride, count as an atom's unless the density has a maximum there.", "The values leave out spin–orbit coupling.", "The remaining notes are on the crystal's structure and ground state.", "The measured crystal that matches it was made under high pressure, and may be only metastable at normal pressure.", "A real form can lie above another if it is made at high pressure or temperature. DFT can also misrank two forms, as r²SCAN puts rutile above anatase, and hcp Co above bcc."], "caution": "The crystal's structure or ground state is in some doubt; see the notes after the results.", "values": {"mean_charges_e": {"Ni": -0.28, "Bi": 0.14}, "charges_of_unlike_sites_e": {"Bi1": 0.21, "Bi2": 0.07}, "mean_basin_volumes_Å3": {"Ni": 13.8, "Bi": 29.3}}, "structure": {"cell": {"a": 13.041, "b": 4.059, "c": 5.555, "beta": 100.13}, "sites": [["Ni", "4i", 0.2307, 0, 0.3506], ["Bi", "4i", 0.1632, 0, 0.8193], ["Bi", "4i", 0.4099, 0, 0.6897]], "relaxed_in": "r²SCAN", "starting_structure": "a measured one from the Crystallography Open Database"}, "ground_state": {"method": "r²SCAN", "program": "our DFT code", "energy_above_hull_meV_per_atom": 21, "magnetic_order": "none"}, "notes_on_the_results": {"notes": ["The remaining notes are on the crystal's structure and ground state.", "Another structure of this formula, one built by analogy with a form of NiSb₂, in space group Pnnm, lies 7 meV per atom below the crystal."]}, "run_times": {"this_property": ["Our DFT code, r²SCAN single point with Bader charges (6 atoms, 588 k-points): 18 s on 4 vCPUs (AMD EPYC)."]}}